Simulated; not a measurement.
{"formula": "Rh2Te", "space_group": "P-62m", "property": "orbital make-up of the electronic states", "method": {"name": "r²SCAN, with Löwdin's projections of the states", "program": "our DFT code", "known_error": "In our tests on 61 crystals, our DFT code and VASP agreed within 0.05 eV on a centre and 1 point on a share nine times in ten, but another choice of orbitals often changes a share by 10 to 60% of itself, and typically moves a centre by 0.1 eV, or by 0.3 for an early metal's d and 0.7 for a metal's p."}, "notes": ["Our DFT code projects the states on free atoms' orbitals, made orthogonal by Löwdin's method, and our own script averages over energy, so counts and shares are approximate.", "A shell's centre is the mean energy of the middle 80% of its filled states, over all its element's atoms, and its marks are the means around their 10% and 90% points. Its count includes its share of the bonds, so a formally empty shell has one too.", "Energies are from the Fermi level, and states are counted down to −12 eV, or −17 for Te 5s and Te 5p. A shell may have gaps between its marks, so its centre is a mean and needn't be a level. Weight in a distant band can pull a mark far out, and the centre too.", "Densities of states are of both spins, and are converged to about 5%, except beside narrow peaks and in dips. Those at the Fermi level are averaged over about 0.1 eV, so beside a steep edge they take in its tail.", "The rest of the states lies in shells that aren't named, such as most elements' outer s, or in no orbital, as between the atoms. Most metals' empty p shells aren't projected on, so their neighbours' counts and shares take in part of that weight.", "These states are calculated without spin–orbit coupling, which would split Te 5p."], "structure": {"cell": {"a": 6.815, "c": 3.739}, "sites": [["Rh", "3f", 0.3871, 0, 0], ["Rh", "3g", 0.7332, 0, 0.5], ["Te", "1a", 0, 0, 0], ["Te", "2d", "1/3", "2/3", 0.5]], "relaxed_in": "r²SCAN", "starting_structure": "a calculated one from the Alexandria database"}, "values": {"filled_shells": {"Rh 4d": {"electrons_per_atom": 8.5, "centre_eV": -2.22, "lower_mark_eV": -4.9, "upper_mark_eV": -0.5}, "Te 5s": {"electrons_per_atom": 1.6, "centre_eV": -13.21, "lower_mark_eV": -13.9, "upper_mark_eV": -9.4}, "Te 5p": {"electrons_per_atom": 3.8, "centre_eV": -5.56, "lower_mark_eV": -7.0, "upper_mark_eV": -2.2}}, "states_at_the_fermi_level_per_eV_per_atom": 0.38, "mean_states_per_eV_per_atom_in_ranges_from_the_fermi_level": {"−1.5 to 0 eV": 1.47, "−0.3 to 0 eV": 0.85, "0 to 0.3 eV": 0.2, "0 to 1.5 eV": 0.42}, "shares_at_the_fermi_level_percent": {"Rh 4d": 75, "Te 5p": 16, "Te 5s": 3, "the rest": 6}, "states_at_the_fermi_level_per_eV_per_atom_of_its_element": {"Rh 4d": 0.43, "Te 5s": 0.029, "Te 5p": 0.19}}, "ground_state": {"method": "r²SCAN", "program": "our DFT code", "energy_above_hull_meV_per_atom": 82, "magnetic_order": "none"}, "notes_on_the_results": {"notes": ["Within 1.5 eV of the Fermi level the density of states, per eV and atom and averaged over about 0.1 eV, is highest (2.34) at −1.45 eV. It stays above half of that from −1.78 to −1.12 eV, which reaches beyond those 1.5 eV. Within 1.5 eV of the Fermi level it is lowest (0.15) at +0.25 eV."]}, "run_times": {"this_property": ["Our DFT code, r²SCAN single point with density of states (9 atoms, 360 k-points, 2,178-point k-mesh for the density of states): 2.0 min on 4 vCPUs (Intel Xeon)."]}}